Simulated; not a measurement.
{"formula": "Sr4SeS3", "space_group": "C2/m", "property": "band gap", "method": {"name": "HSE06, without phonons or spin–orbit coupling, but for the values that name the coupling", "program": "dft", "known_error": "In our tests on 150 semiconductors to which it gave 1 to 4 eV, HSE06 missed the measured gap by 0.3 eV on average, and was up to about 1 eV too narrow in ionic ones."}, "notes": ["In our tests on 16 gaps under 4 eV, HSE06 with the coupling was 0.2 eV narrower than measured on average, and it can be 1 eV narrower in an ionic crystal.", "Coordinates of k are in the reciprocal axes of the conventional cell."], "values": {"band_gap_eV": 3.27, "gap_type": "indirect", "valence_top_at": "Γ", "conduction_bottom_at": "zone-boundary point k = (0.5, 0.5, −0.5)", "least_direct_gap_eV": 3.67, "least_direct_gap_at": "zone-boundary point k = (1, 0, 0)", "band_gap_with_spin_orbit_eV": 3.21}, "structure": {"cell": {"a": 14.241, "b": 4.293, "c": 7.44, "beta": 100.04}, "sites": [["Sr", "4i", 0.1255, 0, 0.3804], ["Sr", "4i", 0.3714, 0, 0.129], ["Se", "2a", 0, 0, 0], ["S", "2d", 0, 0.5, 0.5], ["S", "4i", 0.2514, 0, 0.7491]], "relaxed_in": "r²SCAN+rVV10", "starting_structure": "a calculated one from the Materials Project"}, "ground_state": {"method": "r²SCAN+rVV10", "program": "dft", "energy_above_hull_meV_per_atom": 5, "band_gap_eV": 2.72, "magnetic_order": "none"}, "notes_on_the_results": {"notes": ["The gap with spin–orbit coupling is HSE06's, less the 0.06 eV that the coupling takes from the gap in r²SCAN on this structure."]}, "run_times": {"this_property": ["HSE06 single point (8 atoms, 48 k-points): 13 s on 16 vCPUs (AMD EPYC).", "r²SCAN single point, 2 runs (8 atoms): 8 s (48 k-points) and 12 s (200 k-points) on 4 vCPUs (AMD EPYC).", "r²SCAN single point with band energies, 3 runs (8 atoms, 48 k-points): from 8 s (bands at 15 k-points) to 19 s (bands at 97 k-points) on 4 vCPUs (AMD EPYC), summing to 37 s.", "r²SCAN+SOC single point with band energies (8 atoms, 48 k-points, with a search for the band edges over many further k-points): 10 s on 16 vCPUs (AMD EPYC).", "Together these used 9.9 vCPU-minutes.", "Of these, the runs added for a study of the band edges with spin–orbit coupling (methods run: r²SCAN, r²SCAN+SOC) used 6.5 vCPU-minutes.", "A calculation may also rest on runs that weren't added for it."]}}